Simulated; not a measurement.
{"formula": "TlRe3Se4Cl2", "space_group": "P-1", "property": "lattice thermal conductivity", "of": {"temperature_K": 300}, "method": {"name": "the phonons' Boltzmann equation with three-phonon, four-phonon and isotope scattering, and wave-like tunnelling between branches, on forces from r²SCAN+rVV10", "program": "The DFT code, phono3py 4.13 and FourPhonon 1.3, with our own scripts for the force constants", "known_error": "In our test of r²SCAN near 300 K on 44 crystals that are bonded in three dimensions, it lay typically 13% above single crystals' measured values and 50% above polycrystals', and one in ten was off by a factor of 2."}, "notes": ["The crystal is taken as perfectly ordered, and any mixing of its elements on one kind of site, as in a solid solution, would usually lower the conductivity, and greatly if their masses differ widely.", "The conductivity is a mean over directions, for the perfect lattice as it is at 0 K, whether or not that survives to this temperature.", "The force constants were fitted to the forces in 142 randomly displaced supercells, with Born charges found by perturbation theory with r²SCAN.", "The strongest bonds set the cubic forces' share, which says little of a loosely held atom.", "The carriers' medians are weighted by the heat that each mode carries, and that of the free path needn't be the product of the other two. These medians follow whichever modes still carry the heat, so more scattering can raise them.", "The carriers' speed along a direction is only its part that way, and the figures that name no direction are of the mean.", "Branches are counted from the lowest at each wavevector.", "The phonons' mesh has 315 wavevectors, and a listed mode's share of the heat is that of all its equivalent wavevectors together. The modes nearest Γ also stand for the longer waves that the mesh misses, so their shares, and those of the lowest frequencies, depend on the mesh. The four-phonon rates are sampled at random, so the lifetime and share of a mode that is scattered mostly that way can be far off.", "Tunnelling between branches is in the conductivity, and is left out of the shares of the heat and of the medians.", "An element's sites are numbered in the order in which the structure lists them.", "Wavevectors q are in the reciprocal axes of the conventional cell.", "The vibrations are calculated without spin–orbit coupling, which can shift them with such heavy atoms.", "The remaining notes are on the crystal's structure and ground state.", "The gap in r²SCAN+rVV10 is typically 20 to 30% too narrow, by our tests."], "structure": {"cell": {"a": 6.592, "b": 8.764, "c": 8.842, "alpha": 84.94, "beta": 82.5, "gamma": 68.87}, "sites": [["Tl", "2i", 0.2012, 0.1311, 0.4672], ["Re", "2i", 0.2757, 0.4204, 0.0244], ["Re", "2i", 0.3221, 0.6839, 0.1047], ["Re", "2i", 0.4068, 0.6032, 0.8158], ["Se", "2i", 0.0209, 0.7152, 0.942], ["Se", "2i", 0.2002, 0.4967, 0.3006], ["Se", "2i", 0.3628, 0.3423, 0.7505], ["Se", "2i", 0.4557, 0.8555, 0.8978], ["Cl", "2i", 0.0848, 0.9218, 0.2414], ["Cl", "2i", 0.2872, 0.7412, 0.5758]], "relaxed_in": "r²SCAN+rVV10", "starting_structure": "a calculated one from the Materials Project"}, "values": {"conductivity_W_per_m_K": 0.59, "conductivity_by_axis_W_per_m_K": {"a": 0.89, "b": 0.43, "c": 0.46}, "principal_conductivities_W_per_m_K": [0.4, 0.46, 0.91], "isotopically_pure_conductivity_W_per_m_K": 0.6, "conductivity_in_100_nm_grains_W_per_m_K": 0.48, "conductivity_by_axis_within_one_100_nm_grain_W_per_m_K": {"a": 0.75, "b": 0.36, "c": 0.37}, "frequency_below_which_heat_is_carried_in_100_nm_grains_cm-1": {"50%": 26, "90%": 165}, "percent_of_heat_by_the_lowest_three_branches_in_100_nm_grains": 47, "lattice_thermal_diffusivity_mm2_per_s": 0.36, "isochoric_heat_capacity_MJ_per_m3_K": 1.64, "heat_carriers": {"median_free_path_nm": 14, "median_speed_km_per_s": 1.3, "median_lifetime_ps": 10, "percent_of_heat_capacity_that_carries_half_the_heat": 0.57}, "heat_carriers_along_the_best_direction": {"median_speed_km_per_s": 1.2, "median_lifetime_ps": 8.0, "percent_of_heat_capacity_that_carries_half_the_heat": 0.54}, "heat_carriers_along_the_worst_direction": {"median_speed_km_per_s": 0.69, "median_lifetime_ps": 17, "percent_of_heat_capacity_that_carries_half_the_heat": 0.24}, "frequency_below_which_heat_is_carried_cm-1": {"50%": 21, "90%": 146}, "percent_of_heat_by_frequency_cm-1": {"0 to 25": 56, "25 to 50": 26, "50 to 75": 4, "75 to 100": 0, "100 to 125": 2, "125 to 150": 1, "150 to 175": 2, "175 to 200": 1, "200 to 225": 2, "over 225": 4}, "percent_of_heat_by_branch": {"1": 19, "2": 20, "3": 17, "4": 8, "5": 4, "6": 4, "7 to 60": 27}, "modes_that_carry_the_most_heat": [{"branch": 3, "at": "q = (1/9, 0, 0)", "equivalent_wavevectors": 2, "frequency_cm-1": 20, "speed_km_per_s": 3.0, "lifetime_ps": 31, "percent_of_heat": 4.9}, {"branch": 3, "at": "q = (0, 0, 1/5)", "equivalent_wavevectors": 2, "frequency_cm-1": 18, "speed_km_per_s": 2.1, "lifetime_ps": 36, "percent_of_heat": 4.3}, {"branch": 2, "at": "q = (1/9, 0, 0)", "equivalent_wavevectors": 2, "frequency_cm-1": 9, "speed_km_per_s": 1.5, "lifetime_ps": 94, "percent_of_heat": 3.9}, {"branch": 3, "at": "q = (0, 1/7, 0)", "equivalent_wavevectors": 2, "frequency_cm-1": 14, "speed_km_per_s": 2.2, "lifetime_ps": 36, "percent_of_heat": 3.0}, {"branch": 1, "at": "q = (1/9, 0, 0)", "equivalent_wavevectors": 2, "frequency_cm-1": 8, "speed_km_per_s": 1.4, "lifetime_ps": 59, "percent_of_heat": 2.2}, {"branch": 2, "at": "q = (1/9, 1/7, 0)", "equivalent_wavevectors": 2, "frequency_cm-1": 10, "speed_km_per_s": 1.7, "lifetime_ps": 30, "percent_of_heat": 1.6}, {"branch": 4, "at": "q = (1/9, 0, 1/5)", "equivalent_wavevectors": 2, "frequency_cm-1": 23, "speed_km_per_s": 2.6, "lifetime_ps": 11, "percent_of_heat": 1.5}, {"branch": 2, "at": "q = (0, 1/7, 1/5)", "equivalent_wavevectors": 2, "frequency_cm-1": 12, "speed_km_per_s": 1.3, "lifetime_ps": 47, "percent_of_heat": 1.5}], "heat_capacity_weighted_anharmonic_linewidth_percent_of_frequency": 2.1, "cubic_forces_at_classical_thermal_displacements_percent_of_harmonic": 12, "four_phonon_percent_of_heat_carrying_phonons_scattering": 22, "tunnelling_percent_of_conductivity": 17}, "ground_state": {"method": "r²SCAN+rVV10", "program": "dft", "energy_above_hull_meV_per_atom": 0, "magnetic_order": "none"}, "notes_on_the_results": {"notes": ["The direction of the lowest principal value lies 21° from the normal to a and c.", "The conductivity would be 35% higher without four-phonon scattering, and unchanged in the relaxation-time approximation.", "Our own correction for the longest sound waves, which phono3py's mesh samples poorly, gives 14% of the conductivity.", "The grains' walls are taken to scatter every phonon. The conductivity in grains includes 0.10 W/(m K) of tunnelling, which was calculated again with the walls' scattering added to the modes' widths. The values by axis within one grain include tunnelling.", "Tunnelling isn't calculated again for the mean values without four-phonon scattering and with one isotope of each element, but is held at 0.10 W/(m K).", "By the fitted force constants, the lowest optical mode at Γ is 22 cm⁻¹, moving the atoms mostly along c, with 97% of its kinetic energy on Tl; and the lowest mode of the waves that double the cell, at q = (0, 1/2, 0), is 15 cm⁻¹, with 39% of its kinetic energy on Re (13% on Re1 and 13% on Re2), 34% on Tl and 22% on Se. Under 40 cm⁻¹ the fit can be off by tens of cm⁻¹, and can hide a weak instability. A mode can be low because its atoms are heavy, so these shares needn't show which atom is held most loosely.", "A separate calculation of its harmonic spectrum, by frozen waves, found no imaginary mode at its own wavevectors."]}, "run_times": {"this_property": ["Drawing of randomly displaced supercells: 2 s on 4 vCPUs (AMD EPYC).", "r²SCAN+rVV10 single point, 146 runs: from 18 s (80 atoms, 3 k-points) to 3.2 min (100 atoms, 9 k-points) on 16 vCPUs (Intel Xeon), summing to 2.2 h.", "r²SCAN DFPT permittivity and Born charges with their ground state (20 atoms, 36 k-points, further k-points of its own for the field's response): 64 s on 16 vCPUs (AMD EPYC).", "phono3py and FourPhonon, phonon Boltzmann transport with three-phonon scattering and randomly sampled four-phonon processes, after a fit of force constants to given forces (20 atoms, 315 three-phonon q-points): 23 min on 16 vCPUs (AMD EPYC).", "Together these used 42 vCPU-hours."]}}